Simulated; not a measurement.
{"formula": "Ta3NbOs2", "space_group": "Cmmm", "property": "orbital make-up of the electronic states", "method": {"name": "r²SCAN, with Löwdin's projections of the states", "program": "our DFT code", "known_error": "In our tests on 61 crystals, our DFT code and VASP agreed within 0.05 eV on a centre and 1 point on a share nine times in ten, but another choice of orbitals often changes a share by 10 to 60% of itself, and typically moves a centre by 0.1 eV, or by 0.3 for an early metal's d and 0.7 for a metal's p."}, "notes": ["Our DFT code projects the states on free atoms' orbitals, made orthogonal by Löwdin's method, and our own script averages over energy, so counts and shares are approximate.", "A shell's centre is the mean energy of the middle 80% of its filled states, over all its element's atoms, and its marks are the means around their 10% and 90% points. Its count includes its share of the bonds, so a formally empty shell has one too.", "Energies are from the Fermi level, and states are counted down to −12 eV, or −17 for Ta 5d and Nb 4d. A shell may have gaps between its marks, so its centre is a mean and needn't be a level. Weight in a distant band can pull a mark far out, and the centre too.", "Densities of states are of both spins, and are converged to about 5%, except beside narrow peaks and in dips. Those at the Fermi level are averaged over about 0.1 eV, so beside a steep edge they take in its tail.", "The rest of the states lies in shells that aren't named, such as most elements' outer s, or in no orbital, as between the atoms. Most metals' empty p shells aren't projected on, so their neighbours' counts and shares take in part of that weight.", "These states are calculated without spin–orbit coupling, which would split Os 5d and Ta 5d."], "structure": {"cell": {"a": 4.53, "b": 13.694, "c": 3.182}, "sites": [["Ta", "2a", 0, 0, 0], ["Ta", "4i", 0, 0.3326, 0], ["Nb", "2c", 0.5, 0, 0.5], ["Os", "4j", 0, 0.1692, 0.5]], "relaxed_in": "r²SCAN", "starting_structure": "a calculated one from the Alexandria database"}, "values": {"filled_shells": {"Ta 5d": {"electrons_per_atom": 3.9, "centre_eV": -3.18, "lower_mark_eV": -5.6, "upper_mark_eV": -1.0}, "Nb 4d": {"electrons_per_atom": 4.5, "centre_eV": -2.27, "lower_mark_eV": -4.8, "upper_mark_eV": -0.7}, "Os 5d": {"electrons_per_atom": 6.9, "centre_eV": -3.69, "lower_mark_eV": -5.5, "upper_mark_eV": -1.9}}, "states_at_the_fermi_level_per_eV_per_atom": 0.29, "mean_states_per_eV_per_atom_in_ranges_from_the_fermi_level": {"−1.5 to 0 eV": 0.59, "−0.3 to 0 eV": 0.3, "0 to 0.3 eV": 0.32, "0 to 1.5 eV": 0.92}, "shares_at_the_fermi_level_percent": {"Ta 5d": 43, "Nb 4d": 21, "Os 5d": 20, "the rest": 17}, "states_at_the_fermi_level_per_eV_per_atom_of_its_element": {"Ta 5d": 0.25, "Nb 4d": 0.36, "Os 5d": 0.17}}, "ground_state": {"method": "r²SCAN", "program": "our DFT code", "energy_above_hull_meV_per_atom": 31, "magnetic_order": "none"}, "notes_on_the_results": {"notes": ["Within 1.5 eV of the Fermi level the density of states, per eV and atom and averaged over about 0.1 eV, is highest (1.26) at the upper end of that range. Within 1.5 eV of the Fermi level it is lowest (0.29) at +0.05 eV.", "The remaining notes are on the crystal's structure and ground state.", "The crystal lies 31 meV per atom above another structure of this formula, one from our own calculations in space group P-3m1."]}, "run_times": {"this_property": ["Our DFT code, r²SCAN single point with density of states (6 atoms, 704 k-points, 4,725-point k-mesh for the density of states): 24 s on 16 vCPUs (Intel Xeon)."]}}